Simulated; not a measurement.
{"property": "capture of carriers at a defect's level", "host": "β-Ga₂O₃", "formula": "Ga2O3", "space_group": "C2/m", "defect": "N on a site of O next to an interstitial H", "symbol": "N_O–H_i", "level": "(+1/0)", "lies_on": "site 3 of O's 3 kinds (3 Ga at a mean 1.87 Å in the crystal)", "method": "Every value is calculated by DFT, and not measured, in our plane-wave PAW DFT code. Each is under its method's name: the screened hybrid HSE06; DD-r²SCAN, which is r²SCAN with a share of 1/ε∞ = 0.265 of unscreened exact exchange; the middle-range hybrid HISS; or plain r²SCAN, whose gap is too narrow. The cell has 170 sites, on r²SCAN's lattice, with one mean-value k-point and smooth cutoffs centred on 510 eV (HSE06 and HISS) and 540 eV (DD-r²SCAN and r²SCAN). Each charge's start came from a search of many sites, shapes and spins in r²SCAN and HSE06, on an earlier build. HSE06 relaxed those starts. To find two states that a downhill path joins, one charge's structure is then given the other charge and relaxed. Each method relaxed both states at those spins, and followed each along the line through the minima, with closed shells kept unpolarised. Lower electronic states were searched for at both minima's structures, and not at the other points. The points take a looser SCF tolerance than the default, which moved a test's energy by under 0.2 meV. Where the carrier leaves its orbital on the defect, the difference of the two curves is extended as a straight line. Levels have Kumagai and Oba's correction (Phys. Rev. B 89, 195205), and count from that method's own band edges. The ions beyond the cell are added, as a second vibration that a point charge displaces, to the relaxation energies, Huang–Rhys factors, light, barriers and cross-sections. Cross-sections follow Alkauskas, Yan and Van de Walle (Phys. Rev. B 90, 075202), on each method's anharmonic curves. All take HSE06's electron–phonon coupling with the bands within 26 meV of the edge, uncorrected for the cell's charge, and a point charge's Sommerfeld factor at HSE06's harmonic mean mass. That analysis is by our own code. There is no spin–orbit coupling, dispersion term, vibrational entropy or narrowing of the gap by vibrations.", "lab_check": {"result": "This kind missed most of the marks that were set before it was compared with measurements. Only its levels passed. The figures are HSE06's, mostly for Si, Ge and GaN, and no gate oxide or silicon nitride was checked.", "levels": "Passed in HSE06 and DD-r²SCAN, and missed in the other two. 55 of 57 were found, and missed by 0.13 eV on average (10% of the gap), and by up to 0.67. DD-r²SCAN's missed by 0.13, HISS's by 0.18 and r²SCAN's by 0.28. Differences within a host missed by 0.14 eV, which is 90% of their mean size, though those over 0.2 eV had the right sign in 93% of pairs. The only three in oxides (Ga₂O₃ and ZnO) were all about 0.4 eV too shallow (34 to 71% of their depth). HSE06's gaps of GaN and AlN are 8% too narrow, and the other hybrids' 5 to 16% too wide. Oxides' gaps may be further off.", "relaxation_energies": "Missed. 20 were too large by 0.17 eV on average (53% of the measured mean), as an offset and not a factor, and the other hybrids' were larger still. In GaN about 0.07 eV of that comes from how the measured ones are defined. Changes within a host were good to 28%, and those over 0.1 eV had the right sign in 96% of pairs. Ten phonon energies were 37% too low, largely as they leave out the ions beyond the cell.", "light": "Missed. All 16 energies were too low, by 0.45 eV on average (17%; DD-r²SCAN's missed by 12% and HISS's by 11%) and by up to 1.3 in ZnO, though changes over 0.2 eV within a host all had the right sign. Ten widths in GaN were within 11% on average, but their order was unreliable.", "cross_sections": "Missed badly. 30 of 44 got a value. The 16 that release under three times their relaxation energy were off by a median factor of 10, and by up to 10⁵. The other 14 were off by a median factor of about 6,000, and by up to 10¹⁰ or more, nearly all too low, as were all 7 at attractive centres.", "barriers": "Missed. The cross-sections' own had a value for only 11, which missed by 0.02 eV on average, or as much as their size. Of the 16 classical barriers on the curves, 8 were under 0.1 eV, and the rest were 0.12 to 2.3 eV. So a high barrier or a small cross-section here doesn't show that the real capture is slow."}, "known_error": "A random sample, of 69 levels of 25 defects, was repeated in HSE06 in a cell about twice as large, at one k-point. In gaps over 2 eV the levels moved by 0.3% of the gap on average, the relaxation energies by 1.5% of their mean and the barriers by 5% of theirs. In narrower gaps those were 1.3%, 7% and 27%, the last mostly in a few cases. Cross-sections typically moved under twofold, but at worst by over 10⁵ (in Ge). By the later, fuller set of those repeats, about one in nine distances between the minima, and one in seven Huang–Rhys factors, moved by 10% or more. Searching 26 crossings in all coordinates changed their barriers by about 20% of their mean, and lowered 5 by over 0.1 eV. In a small cell, VASP's HSE06 repeated 172 sums of the two relaxation energies to 0.3% of their mean in the wider gaps, and to 0.5% in the narrower. In one more it ended in another electronic state, and was 55% higher. A barrier that rests on an extended curve is rough. Searching 61 defects again, with three times the random moves, found a lower state at 7 of their 183 stable charges (4%).", "definitions": "Q is the mass-weighted distance along the straight line from the higher charge's minimum (x = 0) to the lower's (x = 1). A charge's relaxation energy is its energy at the other's structure above its own minimum. Its phonon energy is from the cell's curvature along Q about that minimum, and its Huang–Rhys factor counts the phonons in its relaxation. A barrier on the curves is the least classical energy at which the two states meet, with the carrier at its band's edge. Tunnelling or a crossing off the line can make a real activation energy far lower, and a repulsive centre's field adds to it. Marcus's is (released − λ)²/4λ, for the mean relaxation energy λ, where the two are within twofold. A capture is inverted if it releases more than the final charge's relaxation energy. Light's energies are vertical ones, between the level and that band's edge. They're given where they lie in the gap and both charges keep the carrier on the defect, and don't show that it glows. A width is at half height, for a Gaussian. It takes one vibration along the line for all those in the cell, and so is narrower than they would give wherever soft and stiff ones both take part. A cross-section is for direct capture by many phonons alone, into one final structure, and is the coefficient over √(3kT/m), with the density-of-states mass. It leaves out capture through excited or hydrogen-like states, other vibrations, Auger capture and light, so a real one can be far larger. The carrier is taken to be in its band, though many oxides trap holes by themselves. A host's atom between the sites, with an empty site beside it, has sometimes just swung aside by about 1 Å, with its bonds whole. A small v is a vacancy.", "notes_with_values_in_HSE06_unless_they_name_another_method": ["In this host HSE06 traps a hole with no defect, about 0.24 eV from its band's edge. So a defect binds one only by as much as its level is deeper than that.", "Some of these results are doubtful; see the notes after them."], "band_gap_eV": {"HSE06": 4.21, "DD-r²SCAN": 5.54, "HISS": 5.39, "r²SCAN": 3.02}, "level_above_valence_band_eV": {"HSE06": 0.34, "DD-r²SCAN": 1.12, "HISS": 0.96}, "distance_between_the_minima_u½Å": {"HSE06": 3.04, "DD-r²SCAN": 3.49, "HISS": 3.65}, "longest_move_of_an_atom_Å": {"HSE06": 0.2, "DD-r²SCAN": 0.25, "HISS": 0.26}, "part_of_each_relaxation_energy_from_ions_beyond_the_cell_eV": 0.3, "states": [{"charge": 1, "net_spin_μB": 1, "structure_in_HSE06": "One N lies on a 3-fold site of O, with 1 H at 1.04 Å and 3 Ga at 1.90 to 2.35 Å. One H lies between the sites, with 1 N at 1.04 Å and 1 O at 1.62 Å. Those two atoms are 1.04 Å apart.", "relaxation_is_a_rough_one_from_an_extended_curve_in": "HSE06, DD-r²SCAN and HISS", "relaxation_energy_eV": {"HSE06": 0.9, "DD-r²SCAN": 1.29, "HISS": 1.42}, "phonon_energy_meV": {"HSE06": 28, "DD-r²SCAN": 30, "HISS": 30}, "Huang_Rhys_factor": {"HSE06": 26.0, "DD-r²SCAN": 37.0, "HISS": 41.0}}, {"charge": 0, "net_spin_μB": 0, "structure_in_HSE06": "One N lies on a 3-fold site of O, with 1 H at 1.02 Å and 3 Ga at 1.88 to 1.96 Å. One H lies between the sites, with 1 N at 1.02 Å and 1 O at 1.67 Å. Those two atoms are 1.02 Å apart.", "relaxation_energy_eV": {"HSE06": 1.65, "DD-r²SCAN": 1.95, "HISS": 2.03}, "phonon_energy_meV": {"HSE06": 41, "DD-r²SCAN": 41, "HISS": 41}, "Huang_Rhys_factor": {"HSE06": 37.0, "DD-r²SCAN": 43.0, "HISS": 46.0}}], "electron_capture": {"reaction": "N_O–H_i(+1) + e⁻ → N_O–H_i(0)", "centre": "attractive", "energy_released_eV": {"HSE06": 3.87, "DD-r²SCAN": 4.43, "HISS": 4.43}, "barrier_on_the_curves_eV": {"HSE06": 0.78, "DD-r²SCAN": 1.12, "HISS": 1.06}, "Marcus's_barrier_eV": {"HSE06": 1.32, "DD-r²SCAN": 1.22, "HISS": 1.06}, "emitted_light_eV": {"HSE06": 2.22, "DD-r²SCAN": 2.48, "HISS": 2.4}, "its_width_at_0_K_eV": {"HSE06": 0.63, "DD-r²SCAN": 0.62, "HISS": 0.62}, "doubts_on_the_cross_section": "The coupling along the line is very weak, as it is where symmetry forbids it, so other vibrations, or a band just past the edge, may carry the capture. An attractive centre often captures much faster through its hydrogen-like states.", "direct_multiphonon_cross_section_at_300_K_cm²": {"HSE06": 1.4e-24, "DD-r²SCAN": "under 1e-24", "HISS": "under 1e-24"}, "in_HSE06": {"coupling_eV_per_u½Å": 0.004, "coupling_taken_at": "N_O–H_i(+1)", "Sommerfeld_factor_at_300_K": 7.7, "coefficient_at_300_K_cm³_per_s": 3.2e-17, "cross_section_cm²": {"150 K": "under 1e-24", "450 K": 3.9e-23}}}, "hole_capture": {"reaction": "N_O–H_i(0) + h⁺ → N_O–H_i(+1)", "centre": "neutral", "energy_released_eV": {"HSE06": 0.34, "DD-r²SCAN": 1.12, "HISS": 0.96}, "barrier_rests_on_an_extended_curve_in": "HSE06, DD-r²SCAN and HISS", "barrier_on_the_curves_eV": {"HSE06": 0.13, "DD-r²SCAN": 0.01, "HISS": 0.06}, "Marcus's_barrier_eV": {"HSE06": 0.17, "DD-r²SCAN": 0.04, "HISS": 0.09}, "absorbed_light_that_frees_the_carrier_eV": {"HSE06": 1.99, "DD-r²SCAN": 3.06, "HISS": 2.99}, "doubts_on_the_cross_section": "The coupling along the line is very weak, as it is where symmetry forbids it, so other vibrations, or a band just past the edge, may carry the capture.", "direct_multiphonon_cross_section_at_300_K_cm²": {"HSE06": 7e-18, "DD-r²SCAN": 6.3e-16, "HISS": 1.3e-16}, "its_range_among_the_hybrids_in_decades": 2.0, "in_HSE06": {"coupling_eV_per_u½Å": 0.0038, "coupling_taken_at": "N_O–H_i(+1)", "Sommerfeld_factor_at_300_K": 1.0, "coefficient_at_300_K_cm³_per_s": 4.2e-11, "cross_section_cm²": {"150 K": 1.6e-18, "450 K": 1.6e-17}, "its_activation_energy_near_300_K_eV": 0.06}}, "agreement_between_methods": {"the_level_lies": {"in the gap's lower half": "HSE06, DD-r²SCAN and HISS"}, "the_lower_barrier_on_the_curves_is": {"the hole's": "HSE06, DD-r²SCAN and HISS"}, "the_electron's_capture_is": {"inverted": "HSE06, DD-r²SCAN and HISS"}, "the_hole's_capture_is": {"not inverted": "HSE06, DD-r²SCAN and HISS"}, "range_of_λ_among_the_hybrids_as_percent_of_its_mean": 29}, "atoms_in_HSE06": {"orbital_that_takes_the_carrier": "By Löwdin's projections at x = 0.5 and one k-point, which can make like atoms differ, it has 49% on N1 (mostly p), 8% on O5 (mostly p) and 8% on O4 (mostly p), and 3% on the half of the atoms that is furthest from the defect.", "bonds_and_near_distances_that_change_most_Å_from_+1_to_0": ["Ga3–N1 2.351 → 1.956", "Ga3–O6 1.887 → 1.987", "Ga3–O3 2.063 → 2.160", "Ga3–O2 2.065 → 2.158", "Ga6–O2 2.043 → 1.987", "Ga7–O3 2.043 → 1.987"], "columns": "atom | place at x = 0, in Å from the defect's middle | move to x = 1, in Å | moments at x = 0 and 1, in μB | Bader charges likewise", "nearest_atoms": ["N1 | -0.07 0.00 -0.52 | 0.20 0.00 0.02 | 0.64 0.00 | -1.16 -1.55", "H1 | 0.07 0.00 0.52 | -0.14 0.00 0.00 | 0.03 0.00 | 0.48 0.43", "O1 | -0.40 0.00 2.07 | -0.02 0.00 0.08 | 0.03 0.00 | -1.33 -1.34", "Ga1 | -0.94 -1.63 -0.98 | 0.09 0.09 0.04 | 0.02 0.00 | 1.94 1.91", "Ga2 | -0.94 1.63 -0.98 | 0.09 -0.09 0.03 | 0.02 0.00 | 1.94 1.91", "Ga3 | 2.27 0.00 -0.28 | -0.19 0.00 -0.08 | 0.03 0.00 | 2.00 1.99", "O2 | 1.90 1.48 1.10 | 0.00 0.07 0.03 | 0.01 0.00 | -1.34 -1.35", "O3 | 1.90 -1.49 1.10 | 0.00 -0.07 0.03 | 0.01 0.00 | -1.34 -1.35", "Ga4 | 0.58 1.54 2.44 | 0.00 0.00 0.00 | 0.00 0.00 | 1.98 1.97", "Ga5 | 0.58 -1.54 2.44 | -0.01 0.00 0.00 | 0.00 0.00 | 1.98 1.97", "O4 | 2.31 1.49 -1.45 | 0.12 0.05 -0.03 | 0.05 0.00 | -1.31 -1.34", "O5 | 2.32 -1.50 -1.45 | 0.11 -0.05 -0.03 | 0.05 0.00 | -1.32 -1.34", "O6 | 4.04 0.00 0.39 | -0.11 0.00 -0.01 | 0.00 0.00 | -1.35 -1.34", "Ga6 | 3.81 1.53 1.82 | -0.04 -0.01 -0.02 | 0.00 0.00 | 2.05 2.05", "Ga7 | 3.81 -1.54 1.82 | -0.04 0.01 -0.02 | 0.00 0.00 | 2.05 2.05"]}, "curves_in_HSE06": {"columns": "x | Q in u½Å | the cell's energy in eV above its own minimum, of N_O–H_i(+1) | of N_O–H_i(0). Brackets mark a point that the curve leaves out, as one charge's electrons are changing their state there or before it, and a dash one that wasn't obtained.", "points": ["-1.53 | -4.64 | 2.599 | (6.984)", "-1.14 | -3.47 | 1.408 | 5.234", "-0.78 | -2.36 | 0.620 | 3.755", "-0.43 | -1.32 | 0.181 | 2.564", "0.00 | 0.00 | 0.000 | 1.355", "0.25 | 0.76 | 0.049 | 0.810", "0.50 | 1.52 | 0.175 | 0.386", "0.75 | 2.28 | 0.342 | 0.105", "1.00 | 3.04 | (0.446) | 0.000", "1.30 | 3.94 | (0.618) | 0.180", "1.53 | 4.64 | (1.059) | 0.636", "1.75 | 5.33 | (1.848) | 1.442", "1.97 | 5.98 | (3.038) | 2.650"]}, "repeats": {"HSE06_in_80_sites_at_one_k_point": {"note": "A relaxation energy is a rough one, from an extended curve.", "level_above_valence_band_eV": 0.33, "distance_u½Å": 3.02, "relaxation_energies_eV": [0.97, 1.66], "barriers_eV": {"electron": 0.8}}, "HSE06_in_340_sites_at_one_k_point": {"note": "A relaxation energy is a rough one, from an extended curve.", "level_above_valence_band_eV": 0.34, "distance_u½Å": 3.1, "relaxation_energies_eV": [0.88, 1.65], "barriers_eV": {"electron": 0.78}, "cross_sections_at_300_K_cm²": {"electron": 1.4e-24, "hole": 7.2e-18}}}, "host_crystal": {"primitive_cell_Å": ["0.0000 3.0398 0.0000", "-1.3888 0.0000 5.6410", "6.1283 -1.5199 0.0022"], "supercell_matrix": [[-2, -2, -1], [-4, 1, 0], [1, -1, -2]], "nearest_image_Å": 12.6, "means_over_directions_in_r²SCAN": {"optical_permittivity": 3.78, "static_permittivity": 11.0, "mean_longitudinal_optical_phonon_meV": 80}, "masses_of_one_band_and_valley_in_HSE06": {"electron": {"density_of_states": 0.27, "harmonic_mean": 0.27}, "hole": {"density_of_states": 3.7, "harmonic_mean": 3.6}}}, "notes_on_the_results": {"notes_with_values_in_HSE06_unless_they_name_another_method": ["This N_O–H_i(+1) lies 0.65 eV above the lowest that was found at that charge, and so is metastable. The level between the two charges' lowest states is at 0.99 eV from the valence band's edge.", "N_O–H_i(+1) is never the lowest charge (a negative U), by at least 0.18 eV: +2 and 0 are equal at 1.17 eV from the valence band's edge.", "In r²SCAN a carrier spread over the cell on relaxing, so there are no values."]}, "run_times": ["HSE06 relaxation and search for lower electronic states in our DFT code, 4 runs (171 atoms): 22 to 78 s each on one H100.", "HSE06 in our DFT code: both charges' relaxations, the points of both curves, and the searches for lower electronic states, 3 runs (81 to 341 atoms): 85 to 594 s each on one H100.", "HSE06 relaxation of the perfect supercell, and band edges in the primitive cell, in our DFT code, 3 runs (80 to 340 atoms): 13 to 27 s each on one H200.", "HSE06 electron–phonon couplings with the band edges in our DFT code, 2 runs (171 to 341 atoms): 121 to 605 s each on one H100.", "DD-r²SCAN in our DFT code: both charges' relaxations, the points of both curves, and the searches for lower electronic states (171 atoms): 258 s on one H100.", "DD-r²SCAN relaxation of the perfect supercell, and band edges in the primitive cell, in our DFT code (170 atoms): 17 s on one H200.", "HISS in our DFT code: both charges' relaxations, the points of both curves, and the searches for lower electronic states (171 atoms): 246 s on one H100.", "HISS relaxation of the perfect supercell, and band edges in the primitive cell, in our DFT code (170 atoms): 51 s on one H200.", "r²SCAN in our DFT code: both charges' relaxations, the points of both curves, and the searches for lower electronic states (171 atoms): 854 s on 32 vCPUs (AMD EPYC 9755).", "r²SCAN relaxation of the perfect supercell, and band edges in the primitive cell, in our DFT code (170 atoms): 20 s on 32 vCPUs (AMD EPYC)."]}